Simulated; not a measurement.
{"material": "Hf0.5Zr0.5O2 with Sc on 18.8% of the cation sites and compensating vacancies on 4.69% of the O sites, stress-free", "wanted": "its permittivity, stiffness and piezoelectric constants", "series": ["Hf0.5Zr0.5O2 with 6 X on cation sites and 3 anion vacancies, in a cell of 32 formula units, stress-free: the element X changes", "Hf0.5Zr0.5O2 with 2n Sc on cation sites and n anion vacancies, in a cell of 32 formula units, stress-free: the number n changes", "Fluorite oxides with 6 Sc on cation sites and 3 anion vacancies, in a cell of 32 formula units, stress-free: the host changes"], "method": "Plane-wave PAW DFT in our DFT code, at 0 K, in a neutral periodic cell of 32 formula units, Hf13Zr13Sc6O61, with a smooth cutoff centred at 570 eV (510 in HSE06). Structures were searched with the learned potential PET-MAD, and relaxed on the forces of r²SCAN+rVV10. The cations are in one fixed quasi-random arrangement. Vacancies and guest anions are on the lowest sites that a search of each stress-free phase found. The search for the tetragonal phase leans against forms in which Hf and Zr lose their eighth bond, so such a form can lie lower. The cell's edges are relaxed and its angles held, but for the monoclinic one. Values in r²SCAN, PBEsol, LDA and HSE06 are each relaxed again in that functional, on its own lattice. Gaps are between the last filled and the first empty level on four k-points that include Γ, after a search for lower electronic states. Optical permittivities and Born charges are by perturbation theory, on k-points that our DFT code refines. The ions' harmonic response, the stiffness and the Berry phases are by finite differences on the k-point (¼, ¼, ¼), and in HSE06 on those four points.", "definitions": "Permittivities are relative and at fixed strain, stiffnesses are at fixed field, and piezoelectric constants are the proper ones. All are those of one domain, with no part from moving walls, hopping defects or a change of phase. Axes 1, 2 and 3 are x, y and z, which lie along or near each cell's a, b and c. In the polar phase a is the long axis, and c points along the polarisation as counted from the fluorite structure. The tetragonal phase has a cell like the fluorite's, and its fourfold axis is that of its largest shift, which is usually a. d33f is along c, with the plane across it clamped. A mean is a third of the trace. The effective polar frequency is that at which one vibration with all the Born charges' strength would give the ions' part of the permittivity. The shifts are means along axis 3, for a field or a strain along it, and linearity is tested only there. Coordinations are Hoppe's effective ones.", "known_errors": ["Mean errors of r²SCAN+rVV10 against measurements at room temperature, with marks that were set beforehand: monoclinic and polar fluorites' static permittivity, 17% on 4 values (mark 25%); bulk yttria-stabilised zirconia's static permittivity, 21% on 4 values (mark 20%) and 44% on 1 change with doping, which misses; doped tetragonal and cubic films' static permittivity, 41% on 6 values (mark 25%), which misses; yttria-stabilised zirconia's optical permittivity, 9% on 1 value (mark 10%).", "For HfO2 and its alloys alone, the sizes were off by these amounts: static permittivity −31 to +145% (8 values).", "For ZrO2 and its alloys alone, the sizes were off by these amounts: static permittivity −11 to +27% (6 values); optical permittivity +9% (1 value).", "Laboratories differ by up to about half on these permittivities. Stiffnesses, piezoelectric constants, strained films and uncompensated vacancies weren't checked against measurements.", "Against denser k-meshes, in one or two doped cells, the semilocal permittivities, stiffnesses and e33 moved by 0.2% at most, and the shears' e by under 2%, but the one k-point splits tetragonal HfO2's two equal principal values by up to 6%.", "In 16 polar cells VASP, along our DFT code's patterns of shifts, differed on average by 2.9% in the ions' part of ε33, 3.7% in e33 and 0.6% in C33.", "In 3 doped hafnias, the standard deviation between two or three quasi-random arrangements was 0 to 2% in the monoclinic phase's mean static permittivity, 1 to 5% in the polar one's, 18 to 39% in the tetragonal one's and 7 to 43% in e33.", "In 5 doped zirconias, the standard deviation between two or three quasi-random arrangements was 0 to 1% in the monoclinic phase's mean static permittivity, 1 to 10% in the polar one's, 2 to 7% in the tetragonal one's and 3 to 32% in e33."], "doubts": ["Some of these results are doubtful; see the notes after them."], "phases": {"polar orthorhombic (Pca2₁)": {"mean_static_permittivity": {"r²SCAN+rVV10": 29.3, "r²SCAN": 30.5, "PBEsol": 30.8, "HSE06": 32.7}, "static_permittivity_11_22_33": {"r²SCAN+rVV10": [22.3, 25.7, 39.9], "r²SCAN": [23.4, 27.4, 40.8], "PBEsol": [24.5, 27.9, 40.1], "HSE06": [23.0, 27.1, 48.1]}, "mean_optical_permittivity": {"r²SCAN+rVV10": 4.78, "r²SCAN": 4.76, "PBEsol": 5.2, "HSE06": 4.43}, "e33_C_per_m2": {"r²SCAN+rVV10": 0.1, "r²SCAN": 0.43, "PBEsol": 0.02, "HSE06": 0.91}, "e31_C_per_m2": {"r²SCAN+rVV10": 0.97, "r²SCAN": 1.2, "PBEsol": 0.87, "HSE06": 2.27}, "e32_C_per_m2": {"r²SCAN+rVV10": -0.73, "r²SCAN": -0.65, "PBEsol": -0.65, "HSE06": -0.59}, "e15_C_per_m2": {"r²SCAN+rVV10": 0.34, "r²SCAN": 0.44, "PBEsol": 0.38, "HSE06": 0.54}, "e24_C_per_m2": {"r²SCAN+rVV10": 0.92, "r²SCAN": 1.1, "PBEsol": 0.98, "HSE06": 1.2}, "d33_pm_per_V": {"r²SCAN+rVV10": 0.3, "r²SCAN": 1.8, "PBEsol": 0.0, "HSE06": 5.0}, "d31_pm_per_V": {"r²SCAN+rVV10": 4.7, "r²SCAN": 8.3, "PBEsol": 4.5, "HSE06": 23.6}, "d32_pm_per_V": {"r²SCAN+rVV10": -3.5, "r²SCAN": -4.5, "PBEsol": -3.2, "HSE06": -9.1}, "d15_pm_per_V": {"r²SCAN+rVV10": 7.0, "r²SCAN": 13.6, "PBEsol": 8.2, "HSE06": 27.1}, "d24_pm_per_V": {"r²SCAN+rVV10": 13.9, "r²SCAN": 21.7, "PBEsol": 15.9, "HSE06": 33.3}, "d33f_pm_per_V": {"r²SCAN+rVV10": 0.38, "r²SCAN": 1.92, "PBEsol": 0.14, "HSE06": 4.9}, "C11_C22_C33_GPa": {"r²SCAN+rVV10": [338, 407, 416], "r²SCAN": [302, 399, 403], "PBEsol": [323, 389, 398], "HSE06": [279, 406, 406]}, "C23_C13_C12_GPa": {"r²SCAN+rVV10": [134, 106, 135], "r²SCAN": [129, 88, 124], "PBEsol": [130, 104, 131], "HSE06": [127, 74, 119]}, "C44_C55_C66_GPa": {"r²SCAN+rVV10": [68, 56, 82], "r²SCAN": [62, 49, 79], "PBEsol": [62, 53, 76], "HSE06": [58, 43, 77]}, "Hill_bulk_and_shear_moduli_GPa": {"r²SCAN+rVV10": [210, 88], "r²SCAN": [191, 81], "PBEsol": [202, 82], "HSE06": [175, 74]}, "gap_eV": {"r²SCAN+rVV10": 4.18, "r²SCAN": 4.19, "PBEsol": 3.7, "HSE06": 5.38}, "lattice_constants_A": {"r²SCAN+rVV10": [5.176, 5.054, 5.077], "r²SCAN": [5.194, 5.064, 5.089], "PBEsol": [5.167, 5.047, 5.069], "HSE06": [5.185, 5.058, 5.082]}, "no_value": {"LDA": "It relaxed to a structure nearer to the tetragonal phase. It ended 0.29 Å rms from the pure tetragonal phase, with 1 atom over 0.7 Å from its sites, and 22% of the way to the antipolar phase."}, "what_explains_them_in_r²SCAN+rVV10": {"volume_per_cation_site_A3": 33.2, "density_g_per_cm3": 7.428, "by_element": {"Sc": {"coordination": 6.3, "bond_A": 2.144, "bader_charge_e": 2.12, "mean_born_charge_e": 3.94, "shift_against_O_pm_per_MV_per_cm": 13.61, "shift_against_O_pm_per_percent_of_strain": -0.38}, "Hf": {"coordination": 6.5, "bond_A": 2.122, "bader_charge_e": 2.72, "mean_born_charge_e": 5.15, "shift_against_O_pm_per_MV_per_cm": 8.93, "shift_against_O_pm_per_percent_of_strain": -0.25}, "Zr": {"coordination": 6.6, "bond_A": 2.14, "bader_charge_e": 2.68, "mean_born_charge_e": 5.27, "shift_against_O_pm_per_MV_per_cm": 9.91, "shift_against_O_pm_per_percent_of_strain": 0.04}, "O": {"coordination": 3.5, "bond_A": 2.135, "bader_charge_e": -1.36, "mean_born_charge_e": -2.61}}, "largest_shear_stress_that_the_held_shape_leaves_GPa": 0.8, "anions'_mean_polar_shift_A": 0.188, "vacancies'_and_guest_anions'_sites": [{"what": "anion vacancy", "bonded_sites": ["Hf", "Hf", "Sc"], "nearest_dopant_A": 2.2, "nearest_vacancy_A": 3.0}, {"what": "anion vacancy", "bonded_sites": ["Sc", "Sc", "Zr"], "nearest_dopant_A": 2.0, "nearest_vacancy_A": 3.0}, {"what": "anion vacancy", "bonded_sites": ["Sc", "Zr", "Zr"], "nearest_dopant_A": 2.2, "nearest_vacancy_A": 5.8}], "effective_polar_frequency_per_cm": 260, "ions'_part_of_the_permittivity_33": {"linear": 35.1, "between fields of ±1 MV/cm": 211.1}, "with_the_ions_clamped": {"e33_C_per_m2": 0.45, "C33_GPa": 450}, "ions'_part_of_e33_C_per_m2": {"linear": -0.34, "between strains of ±0.5%": -0.33}}}, "tetragonal (P4₂/nmc)": {"mean_static_permittivity": {"r²SCAN+rVV10": 29.9, "r²SCAN": 32.4, "PBEsol": 33.3, "LDA": 30.8, "HSE06": 32.5}, "static_permittivity's_principal_values": {"r²SCAN+rVV10": [25.6, 30.3, 33.8], "r²SCAN": [26.5, 31.1, 39.5], "PBEsol": [27.5, 32.5, 39.9], "LDA": [26.4, 30.4, 35.8], "HSE06": [25.3, 28.1, 44.2]}, "mean_optical_permittivity": {"r²SCAN+rVV10": 4.83, "r²SCAN": 4.81, "PBEsol": 5.26, "LDA": 5.27, "HSE06": 4.47}, "Hill_bulk_and_shear_moduli_GPa": {"r²SCAN+rVV10": [206, 59]}, "gap_eV": {"r²SCAN+rVV10": 4.43, "r²SCAN": 4.44, "PBEsol": 3.92, "LDA": 3.94, "HSE06": 5.64}, "lattice_constants_A": {"r²SCAN+rVV10": [5.08, 5.084, 5.078], "r²SCAN": [5.092, 5.099, 5.091], "PBEsol": [5.072, 5.075, 5.07], "LDA": [5.029, 5.027, 5.026], "HSE06": [5.086, 5.092, 5.082]}, "share_of_Hf_and_Zr_with_eight_bonds_of_those_that_vacancies_allow": {"r²SCAN+rVV10": 0.68, "r²SCAN": 0.55, "PBEsol": 0.74, "LDA": 0.8, "HSE06": 0.62}, "note": "In r²SCAN+rVV10 it's nearer to the cubic phase than to the tetragonal one.", "what_explains_them_in_r²SCAN+rVV10": {"volume_per_cation_site_A3": 32.78, "density_g_per_cm3": 7.522, "by_element": {"Sc": {"coordination": 6.5, "bond_A": 2.161, "bader_charge_e": 2.13, "mean_born_charge_e": 3.94, "shift_against_O_pm_per_MV_per_cm": 0.93}, "Hf": {"coordination": 6.8, "bond_A": 2.133, "bader_charge_e": 2.73, "mean_born_charge_e": 5.23, "shift_against_O_pm_per_MV_per_cm": 1.18}, "Zr": {"coordination": 6.8, "bond_A": 2.154, "bader_charge_e": 2.69, "mean_born_charge_e": 5.33, "shift_against_O_pm_per_MV_per_cm": 1.05}, "O": {"coordination": 3.6, "bond_A": 2.148, "bader_charge_e": -1.36, "mean_born_charge_e": -2.64}}, "largest_shear_stress_that_the_held_shape_leaves_GPa": 0.8, "anions'_mean_tetragonal_shift_along_a_b_c_A": [0.03, 0.1, 0.09], "vacancies'_and_guest_anions'_sites": [{"what": "anion vacancy", "bonded_sites": ["Hf", "Sc", "Sc", "Zr"], "nearest_dopant_A": 2.2, "nearest_vacancy_A": 3.6}, {"what": "anion vacancy", "bonded_sites": ["Hf", "Hf", "Sc", "Sc"], "nearest_dopant_A": 2.2, "nearest_vacancy_A": 3.6}, {"what": "anion vacancy", "bonded_sites": ["Hf", "Hf", "Sc", "Zr"], "nearest_dopant_A": 2.2, "nearest_vacancy_A": 5.7}], "effective_polar_frequency_per_cm": 259, "ions'_part_of_the_permittivity_33": {"linear": 27.4, "between fields of ±1 MV/cm": 27.3}}}, "monoclinic (P2₁/c)": {"mean_static_permittivity": {"r²SCAN+rVV10": 17.6, "r²SCAN": 18.0, "PBEsol": 18.5, "LDA": 17.6, "HSE06": 17.3}, "static_permittivity's_principal_values": {"r²SCAN+rVV10": [15.6, 18.1, 19.2], "r²SCAN": [15.9, 18.5, 19.6], "PBEsol": [16.3, 19.0, 20.2], "LDA": [15.6, 18.0, 19.1], "HSE06": [15.4, 17.8, 18.8]}, "mean_optical_permittivity": {"r²SCAN+rVV10": 4.59, "r²SCAN": 4.57, "PBEsol": 4.98, "LDA": 4.99, "HSE06": 4.26}, "Hill_bulk_and_shear_moduli_GPa": {"r²SCAN+rVV10": [194, 89]}, "gap_eV": {"r²SCAN+rVV10": 3.98, "r²SCAN": 4.01, "PBEsol": 3.54, "LDA": 3.51, "HSE06": 5.14}, "lattice_constants_A": {"r²SCAN+rVV10": [5.283, 5.132, 5.146], "r²SCAN": [5.3, 5.148, 5.158], "PBEsol": [5.277, 5.128, 5.145], "LDA": [5.23, 5.086, 5.104], "HSE06": [5.293, 5.149, 5.148]}, "what_explains_them_in_r²SCAN+rVV10": {"angles_deg": [90.0, 90.0, 99.0], "volume_per_cation_site_A3": 34.45, "density_g_per_cm3": 7.158, "by_element": {"Sc": {"coordination": 6.1, "bond_A": 2.119, "bader_charge_e": 2.11, "mean_born_charge_e": 3.86, "shift_against_O_pm_per_MV_per_cm": 0.52}, "Hf": {"coordination": 6.5, "bond_A": 2.116, "bader_charge_e": 2.71, "mean_born_charge_e": 5.09, "shift_against_O_pm_per_MV_per_cm": 0.52}, "Zr": {"coordination": 6.5, "bond_A": 2.135, "bader_charge_e": 2.67, "mean_born_charge_e": 5.16, "shift_against_O_pm_per_MV_per_cm": 0.53}, "O": {"coordination": 3.4, "bond_A": 2.125, "bader_charge_e": -1.36, "mean_born_charge_e": -2.56}}, "largest_shear_stress_that_the_held_shape_leaves_GPa": 0.4, "vacancies'_and_guest_anions'_sites": [{"what": "anion vacancy", "bonded_sites": ["Hf", "Sc", "Zr"], "nearest_dopant_A": 2.0, "nearest_vacancy_A": 6.2}, {"what": "anion vacancy", "bonded_sites": ["Hf", "Sc", "Zr"], "nearest_dopant_A": 2.0, "nearest_vacancy_A": 3.9}, {"what": "anion vacancy", "bonded_sites": ["Hf", "Sc", "Sc"], "nearest_dopant_A": 2.0, "nearest_vacancy_A": 3.9}], "effective_polar_frequency_per_cm": 348, "ions'_part_of_the_permittivity_33": {"linear": 13.5, "between fields of ±1 MV/cm": 13.5}}}}, "changes": {"from": "Hf0.5Zr0.5O2, stress-free", "the polar phase's mean static permittivity": {"r²SCAN+rVV10": 6.4, "r²SCAN": 6.9, "PBEsol": 6.6, "HSE06": 10.0, "methods_agree_on_the_sign": "yes"}, "the polar phase's e33, in C/m²": {"r²SCAN+rVV10": 1.62, "r²SCAN": 1.8, "PBEsol": 1.46, "HSE06": 2.26, "methods_agree_on_the_sign": "yes"}, "the polar phase's d33 with its plane clamped, in pm/V": {"r²SCAN+rVV10": 4.26, "r²SCAN": 5.4, "PBEsol": 3.96, "HSE06": 8.22, "methods_agree_on_the_sign": "yes"}, "the tetragonal phase's mean static permittivity": {"r²SCAN+rVV10": -30.3, "r²SCAN": -44.9, "PBEsol": -30.1, "LDA": -15.4, "HSE06": -30.4, "methods_agree_on_the_sign": "yes"}, "the monoclinic phase's mean static permittivity": {"r²SCAN+rVV10": -0.9, "r²SCAN": -0.8, "PBEsol": -0.9, "LDA": -0.9, "HSE06": -0.8, "methods_agree_on_the_sign": "yes"}}, "r²SCAN+rVV10_structure_of_the_polar_phase": {"cell_A": [[10.351, 0.0, 0.0], [0.0, 10.107, 0.0], [0.0, 0.0, 10.154]], "fractional_positions": {"Sc": "0.9817 0.9998 0.0014; 0.7493 0.4894 0.7435; 0.4931 0.7426 0.7275; 0.4871 0.4862 0.5079; 0.5128 0.2683 0.2682; 0.2742 0.4915 0.7552", "Hf": "0.9814 0.9921 0.5073; 0.0147 0.7634 0.2600; 0.0032 0.4887 0.4901; 0.0161 0.2683 0.7498; 0.7257 0.7702 0.4938; 0.7350 0.2600 0.4992; 0.5120 0.7516 0.2448; 0.4881 0.4841 0.0054; 0.5110 0.2586 0.7542; 0.2736 0.9955 0.2442; 0.2302 0.7567 0.0053; 0.2323 0.7590 0.5050; 0.2378 0.2579 0.0035", "Zr": "0.0063 0.7603 0.7609; 0.9965 0.4994 0.9990; 0.0169 0.2490 0.2465; 0.7489 0.9925 0.7522; 0.7637 0.9967 0.2529; 0.7516 0.7598 0.0054; 0.7627 0.4875 0.2514; 0.7647 0.2619 0.9846; 0.4865 0.9703 0.9725; 0.4791 0.9965 0.4992; 0.2550 0.9912 0.7506; 0.2711 0.4913 0.2539; 0.2378 0.2595 0.5038", "O": "0.8602 0.8836 0.8786; 0.8697 0.8510 0.6274; 0.8643 0.8625 0.3791; 0.8849 0.8568 0.1290; 0.8670 0.6344 0.8389; 0.9154 0.6044 0.3509; 0.8264 0.5939 0.0875; 0.8755 0.3793 0.8664; 0.8803 0.3924 0.6172; 0.8701 0.3540 0.3707; 0.8973 0.3639 0.1189; 0.8997 0.1287 0.8413; 0.8191 0.0975 0.5879; 0.9319 0.0925 0.3362; 0.8230 0.1083 0.0968; 0.6159 0.8419 0.8620; 0.6217 0.8919 0.6156; 0.6107 0.8871 0.3701; 0.6354 0.9058 0.1129; 0.6429 0.6303 0.6177; 0.6761 0.6561 0.3307; 0.5843 0.6467 0.0780; 0.6257 0.3898 0.8757; 0.6329 0.3740 0.6305; 0.6221 0.3985 0.3818; 0.6402 0.3607 0.1237; 0.6445 0.1220 0.8840; 0.5736 0.1471 0.5911; 0.6759 0.1537 0.3359; 0.3567 0.8494 0.8692; 0.3741 0.8612 0.6184; 0.3593 0.8529 0.3679; 0.3884 0.8515 0.1156; 0.4439 0.5853 0.8353; 0.3427 0.6116 0.5932; 0.4304 0.5965 0.3308; 0.3261 0.5943 0.0799; 0.3743 0.3474 0.8828; 0.3832 0.3525 0.6324; 0.3690 0.3622 0.3847; 0.3873 0.3547 0.1322; 0.4244 0.0816 0.8090; 0.3106 0.0900 0.5704; 0.4337 0.0928 0.3240; 0.3469 0.0945 0.0674; 0.1104 0.8927 0.8806; 0.1224 0.8910 0.6288; 0.1135 0.8931 0.3823; 0.1396 0.8889 0.1332; 0.1538 0.6423 0.8458; 0.0575 0.6545 0.5880; 0.1697 0.6454 0.3450; 0.0715 0.6567 0.0942; 0.1200 0.3884 0.8769; 0.1383 0.3975 0.6238; 0.1190 0.3865 0.3701; 0.1406 0.3958 0.1225; 0.1718 0.1568 0.8258; 0.0626 0.1618 0.5779; 0.1858 0.1559 0.3220; 0.0820 0.1525 0.0786"}}, "notes_on_the_results": {"doubts": ["In every method the polar cell lies 32 to 34% of the way from the pure phase to the tetragonal phase, so its piezoelectric constants can be far from an undistorted one's.", "Of two searches for the stress-free polar phase, before any neutral vacancy was added, the less distorted cell was kept, which lay 33% of the way to another phase or variant. The other, at 35%, was 9 meV per formula unit lower in r²SCAN+rVV10.", "The polar phase's softest strain has a modulus of 55 GPa in r²SCAN+rVV10, 41 GPa in r²SCAN, 52 GPa in PBEsol and 27 GPa in HSE06, so the constants d that involve it are uncertain.", "The polar phase's ions don't respond linearly to fields of ±1 MV/cm in r²SCAN+rVV10, so its linear values may hold only for much smaller ones.", "The methods disagree widely on the polar phase's e33, in C/m²: from 0.02 to 0.91.", "In r²SCAN+rVV10, r²SCAN, PBEsol and HSE06 the tetragonal cell has distorted with the cell's own period, and only 55 to 74% of the Hf and Zr that could have eight bonds keep them. That can halve its permittivity."]}, "run_times": ["one phase's search with PET-MAD, and its r²SCAN+rVV10 relaxations in our DFT code, 3 runs (93 atoms): 1,032 to 2,793 s each on 4 vCPUs (AMD EPYC).", "one phase's search with PET-MAD, and its r²SCAN+rVV10 relaxations in our DFT code, 3 runs (93 atoms): 2,289 to 4,290 s each on 8 vCPUs (AMD EPYC).", "r²SCAN+rVV10 relaxations and responses to fields and strains, for 3 phases, in our DFT code (93 atoms): 3,624 s on 16 vCPUs (AMD EPYC).", "the phases relaxed again in r²SCAN, in our DFT code, with steps from PET-MAD (93 atoms): 124 s on 8 vCPUs (AMD EPYC).", "r²SCAN relaxations and responses to fields and strains, for 3 phases, in our DFT code (93 atoms): 1,574 s on 16 vCPUs (AMD EPYC).", "the phases relaxed again in PBEsol, in our DFT code, with steps from PET-MAD (93 atoms): 114 s on 8 vCPUs (AMD EPYC).", "PBEsol relaxations and responses to fields and strains, for 3 phases, in our DFT code (93 atoms): 1,169 s on 16 vCPUs (AMD EPYC).", "the phases relaxed again in LDA, in our DFT code, with steps from PET-MAD (93 atoms): 292 s on 8 vCPUs (AMD EPYC).", "LDA relaxations and responses to fields and strains, for 2 phases, in our DFT code (93 atoms): 547 s on 16 vCPUs (AMD EPYC).", "HSE06 relaxations and responses to fields and strains, for 3 phases, in our DFT code (93 atoms): 418 s on one H200."]}